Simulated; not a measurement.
{"material": "MgRh on AlN(000-1)", "family": "contacts to nitride semiconductors", "design": {"semiconductor": "AlN", "face": "(000-1)", "contact": "MgRh"}, "name": "MgRh on AlN(000-1)", "semiconductor": "AlN", "semiconductor_face": "(000-1)", "contact": "MgRh", "contact_structure": "relaxed from COD 1539836", "contact_space_group": "Pm-3m", "spin": "none, so any magnetic order is left out", "terminating_element": null, "segregated_element": null, "method": "Periodic cells of alternating semiconductor and contact, each with two interfaces and its own orientation of the contact, which takes the strain. The learned potential PET-MAD chose each cell's endings and arrangement. Our DFT code then relaxed all but the semiconductor's middle in r²SCAN (PAW, 480 eV). A barrier joins r²SCAN's Fermi level to the bulk's HSE06 band edges through the electrostatic potential in that middle, with spin–orbit coupling in the valence edge. It is the named face's, and the interface energy is the mean of that face's and the opposite one's. The interface energy is against the bulk semiconductor and the strained contact, whose strain energy is the learned potential's, at the chemical potentials given, which are in the middle of any range that is left free, and against the pure element for any added atoms. That with no reservoir has each cell at the potentials that favour it least, of those that the two crystals allow. A relaxation has settled once its forces are under 0.12 eV/Å and the next step promises under 0.03 eV, or once they are under 0.35 eV/Å and two steps have gained under 0.03 eV.", "check_against_measurements": {"summary": "This method failed its comparison with measurements on such contacts. Against published electron barriers of 13 contacts on GaN and AlN, it was 1.16 eV off (root mean square), though studies of n-type and p-type layers differ by more than that among themselves. Within one study, the difference between two contacts was 1.00 eV off, which is worse than the 0.42 eV of predicting none. AlGaN₂, BN, most compounds and interface energies are unchecked. That comparison came before the search was made to favour stoichiometric faces, and a rerun of most of its cases was still worse than predicting none. The calculated gaps of GaN and AlN are 3.15 and 5.61 eV, against a measured 3.43 (Liu et al., MRS Proceedings) and 6.02 (Physical Review B 82, 075208, 2010). So these values are this method's, and aren't known to be a real contact's.", "properties": {}}, "notes": ["on this polar face the barrier is rough, as the potential's slope in the semiconductor's middle is followed in a straight line to the face", "every interface is clean and at 0 K; the search lets the outer 3 to 4 Å of each crystal mix, which for a reactive metal can take up most or all of the contact, as that may be only 11 Å thick", "the search is short and can miss the lowest arrangement, and the barriers have no image lowering or band bending", "the k-mesh is shifted to leave out the zone's centre, so states at a band's very edge aren't sampled; a negative barrier means that the Fermi level lies in the band, and its size is rough", "VASP supplied the band edges' small steps from the k-mesh to the true extrema, and the spin–orbit shift", "in choosing the cells, any more or less N than a stoichiometric face has was priced at whichever end of the semiconductor's range of chemical potentials favours it least", "the search could add or remove outer atoms, so the element that meets the contact needn't be the one that usually ends this face"], "electron_barrier_eV": 2.71, "hole_barrier_eV": 2.89, "hse06_band_gap_eV": 5.61, "interface_energy_J_per_m2": 2.06, "interface_energy_with_no_reservoir_J_per_m2": 2.23, "values_are": "means over the cells", "cells_without_a_result": 0, "barrier_standard_error_eV": 0.22, "barrier_standard_error_is": "from these cells' scatter", "chemical_potentials_against_the_elements_eV": {"Al": -1.63, "N": -1.63, "Mg": -0.47, "Rh": -0.47}, "cells": [{"contact_face": "(111)", "contact_strains_percent": [6.6, 6.6], "area_angstrom2": 75.2, "formula": "Al81Mg28N81Rh24", "electron_barrier_eV": 2.94, "hole_barrier_eV": 2.67, "interface_energy_J_per_m2": 2.04, "rough_electron_barrier_at_the_opposite_face_eV": 2.96, "k_mesh": [4, 4, 1], "largest_force_eV_per_angstrom": 0.026, "relaxation_settled": true, "thickest_mixed_layer_angstrom": 0.0, "contact_atoms": 52, "contact_atoms_over_3.6_angstrom_from_the_semiconductors": 32, "structure_from_the_learned_potential": {"lattice_angstrom": [[9.318, 0.0, 0.0], [4.659, 8.069, 0.0], [0.778, -2.231, 34.234]], "species": ["Mg", "Mg", "Mg", "Mg", "Rh", "Rh", "Rh", "Rh", "Mg", "Mg", "Mg", "Mg", "Rh", "Al", "Al", "Al", "Al", "Al", "Al", "Al", "Al", "Al", "N", "N", "N", "N", "N", "N", "N", "N", "N", "Al", "Al", "Al", "Al", "Al", "Al", "Al", "Al", "Al", "N", "N", "N", "N", "N", "N", "N", "N", "N", "Al", "Al", "Al", "Al", "Al", "Al", "Al", "Al", "Al", "N", "N", "N", "N", "N", "N", "N", "N", "N", "Al", "Al", "Al", "Al", "Al", "Al", "Al", "Al", "Al", "N", "N", "N", "N", "N", "N", "N", "N", "N", "Al", "Al", "Al", "Al", "Al", "Al", "Al", "Al", "Al", "N", "N", "N", "N", "N", "N", "N", "N", "N", "Al", "Al", "Al", "Al", "Al", "Al", "Al", "Al", "Al", "N", "N", "N", "N", "N", "N", "N", "N", "N", "Al", "Al", "Al", "Al", "Al", "Al", "Al", "Al", "Al", "N", "N", "N", "N", "N", "N", "N", "N", "N", "Al", "Al", "Al", "Al", "Al", "Al", "Al", "Al", "Al", "N", "N", "N", "N", "N", "N", "N", "N", "N", "Al", "Al", "Al", "Al", "Al", "Al", "Al", "Al", "Al", "N", "N", "N", "N", "N", "N", "N", "N", "N", "Mg", "Mg", "Mg", "Mg", "Rh", "Rh", "Rh", "Mg", "Mg", "Mg", "Mg", "Rh", "Rh", "Rh", "Rh", "Mg", "Mg", "Mg", "Mg", "Rh", "Rh", "Rh", "Rh", "Mg", "Mg", "Mg", "Mg", "Rh", "Rh", "Rh", "Rh", "Mg", "Mg", "Mg", "Mg", "Rh", "Rh", "Rh", "Rh"], "cartesian_positions_angstrom": [[3.132, 1.774, -14.403], [5.431, 5.831, -13.949], [7.763, 1.78, -13.911], [10.104, 5.837, -13.913], [0.816, 0.485, -12.906], [5.409, 0.467, -12.925], [3.094, 4.435, -12.909], [7.762, 4.485, -12.725], [12.44, 7.163, -12.542], [10.026, 3.18, -12.473], [5.47, 3.17, -12.564], [7.757, 7.128, -12.564], [3.099, 1.798, -11.996], [9.249, 5.349, -10.435], [7.759, 2.763, -10.431], [6.277, 5.342, -10.44], [0.08, 0.048, -10.377], [6.132, 0.045, -10.384], [3.104, 5.288, -10.38], [1.659, 2.628, -10.016], [3.109, 0.112, -10.043], [4.564, 2.631, -10.045], [7.764, 0.92, -9.818], [4.679, 6.265, -9.82], [10.849, 6.264, -9.818], [9.363, 3.561, -9.728], [7.763, 6.322, -9.718], [6.171, 3.564, -9.718], [1.518, 0.869, -9.479], [4.699, 0.874, -9.485], [3.112, 3.631, -9.48], [7.764, 0.894, -7.844], [4.656, 6.277, -7.845], [10.871, 6.278, -7.845], [9.315, 3.588, -7.771], [7.764, 6.274, -7.77], [6.213, 3.589, -7.77], [1.529, 0.878, -7.617], [4.685, 0.882, -7.622], [3.11, 3.617, -7.617], [7.765, 2.684, -7.218], [9.323, 5.382, -7.217], [6.205, 5.384, -7.216], [13.939, 8.047, -7.181], [10.908, 8.048, -7.18], [12.422, 5.424, -7.18], [7.766, 8.05, -7.132], [10.856, 2.699, -7.139], [4.677, 2.698, -7.132], [-0.021, -0.012, -5.272], [10.859, 2.697, -5.238], [12.424, 5.404, -5.272], [7.766, 8.055, -5.236], [4.672, 2.696, -5.235], [6.208, 5.382, -5.286], [10.892, 8.057, -5.272], [7.766, 2.686, -5.286], [9.322, 5.382, -5.286], [7.764, 0.901, -4.683], [9.308, 3.592, -4.69], [10.866, 6.273, -4.683], [1.544, 0.891, -4.694], [3.106, 3.596, -4.694], [4.663, 6.274, -4.682], [4.668, 0.891, -4.692], [6.222, 3.592, -4.689], [7.764, 6.264, -4.689], [7.765, 0.897, -2.781], [9.318, 3.586, -2.781], [10.871, 6.276, -2.781], [1.553, 0.897, -2.781], [3.106, 3.586, -2.781], [4.659, 6.276, -2.781], [4.659, 0.897, -2.781], [6.212, 3.586, -2.781], [7.765, 6.276, -2.781], [0.0, 0.0, -2.193], [10.871, 2.69, -2.193], [12.424, 5.38, -2.193], [7.765, 8.069, -2.193], [4.659, 2.69, -2.193], [6.212, 5.38, -2.193], [10.871, 8.069, -2.193], [7.765, 2.69, -2.193], [9.318, 5.38, -2.193], [0.0, 0.0, -0.294], [10.871, 2.69, -0.294], [12.424, 5.38, -0.294], [7.765, 8.069, -0.294], [4.659, 2.69, -0.294], [6.212, 5.38, -0.294], [10.871, 8.069, -0.294], [7.765, 2.69, -0.294], [9.318, 5.38, -0.294], [7.765, 0.897, 0.294], [9.318, 3.586, 0.294], [10.871, 6.276, 0.294], [1.553, 0.897, 0.294], [3.106, 3.586, 0.294], [4.659, 6.276, 0.294], [4.659, 0.897, 0.294], [6.212, 3.586, 0.294], [7.765, 6.276, 0.294], [7.765, 0.897, 2.193], [9.318, 3.586, 2.193], [10.871, 6.276, 2.193], [1.553, 0.897, 2.193], [3.106, 3.586, 2.193], [4.659, 6.276, 2.193], [4.659, 0.897, 2.193], [6.212, 3.586, 2.193], [7.765, 6.276, 2.193], [0.0, 0.0, 2.781], [10.871, 2.69, 2.781], [12.424, 5.38, 2.781], [7.765, 8.069, 2.781], [4.659, 2.69, 2.781], [6.212, 5.38, 2.781], [10.871, 8.069, 2.781], [7.765, 2.69, 2.781], [9.318, 5.38, 2.781], [0.008, 0.004, 4.688], [10.871, 2.682, 4.688], [12.428, 5.378, 4.674], [7.759, 8.073, 4.688], [4.662, 2.691, 4.676], [6.212, 5.378, 4.676], [10.872, 8.073, 4.674], [7.764, 2.69, 4.676], [9.316, 5.378, 4.674], [7.764, 0.9, 5.271], [9.313, 3.585, 5.271], [10.871, 6.276, 5.256], [1.553, 0.897, 5.307], [3.111, 3.584, 5.271], [4.662, 6.272, 5.271], [4.66, 0.901, 5.27], [6.212, 3.586, 5.288], [7.762, 6.272, 5.27], [10.871, 6.276, 7.14], [9.321, 3.59, 7.162], [4.656, 6.276, 7.163], [7.769, 6.276, 7.162], [7.764, 0.893, 7.163], [4.662, 0.894, 7.162], [3.104, 3.59, 7.163], [6.212, 3.586, 7.184], [1.551, 0.897, 7.242], [12.42, 5.382, 7.742], [9.322, 5.381, 7.742], [10.872, 8.065, 7.742], [10.872, 2.725, 7.762], [7.795, 8.052, 7.756], [13.945, 8.051, 7.763], [7.766, 2.69, 7.794], [4.659, 2.69, 7.796], [6.213, 5.378, 7.795], [12.358, 5.417, 9.625], [9.388, 5.418, 9.626], [10.874, 7.991, 9.626], [10.872, 2.726, 9.674], [7.794, 8.052, 9.661], [13.946, 8.05, 9.675], [4.62, 2.668, 9.679], [7.81, 2.665, 9.676], [6.212, 5.425, 9.678], [1.553, 0.896, 10.002], [10.873, 6.276, 10.278], [4.626, 6.241, 10.308], [7.72, 0.884, 10.308], [7.8, 6.244, 10.303], [3.118, 3.631, 10.311], [4.704, 0.882, 10.305], [9.308, 3.632, 10.31], [6.215, 3.584, 10.419], [6.217, 1.541, 11.683], [7.989, 4.609, 11.682], [4.422, 4.622, 11.693], [1.567, 0.888, 11.942], [10.863, 3.636, 12.253], [8.605, 7.588, 12.193], [13.157, 7.602, 12.26], [10.879, 6.271, 12.763], [6.204, 6.415, 13.403], [8.676, 2.166, 13.417], [3.761, 2.182, 13.403], [8.632, 4.958, 14.078], [6.236, 0.812, 14.081], [3.807, 4.977, 14.104], [1.558, 0.897, 14.361], [6.215, 3.589, 14.881], [8.592, 7.596, 14.836], [10.883, 3.617, 14.98], [13.181, 7.6, 14.983], [8.542, 2.245, 15.947], [10.867, 6.279, 15.716], [3.89, 2.22, 15.923], [6.237, 6.284, 15.925], [3.898, 4.926, 16.697], [1.541, 0.908, 16.836], [8.549, 4.921, 16.658], [6.229, 0.901, 16.659], [6.237, 3.577, 17.6], [8.549, 7.62, 17.39], [10.866, 3.583, 17.649], [13.206, 7.632, 17.651], [10.902, 6.266, 18.416], [8.551, 2.242, 18.602], [6.181, 6.249, 18.544], [3.897, 2.291, 18.543], [3.859, 4.95, 19.27], [1.533, 0.913, 19.325], [8.56, 4.897, 19.204], [6.257, 0.905, 19.205]]}, "structure_relaxed_in_r2scan": {"lattice_angstrom": [[9.318, 0.0, 0.0], [4.659, 8.069, 0.0], [0.783, -2.21, 34.279]], "species": ["Mg", "Mg", "Mg", "Mg", "Rh", "Rh", "Rh", "Rh", "Mg", "Mg", "Mg", "Mg", "Rh", "Al", "Al", "Al", "Al", "Al", "Al", "Al", "Al", "Al", "N", "N", "N", "N", "N", "N", "N", "N", "N", "Al", "Al", "Al", "Al", "Al", "Al", "Al", "Al", "Al", "N", "N", "N", "N", "N", "N", "N", "N", "N", "Al", "Al", "Al", "Al", "Al", "Al", "Al", "Al", "Al", "N", "N", "N", "N", "N", "N", "N", "N", "N", "Al", "Al", "Al", "Al", "Al", "Al", "Al", "Al", "Al", "N", "N", "N", "N", "N", "N", "N", "N", "N", "Al", "Al", "Al", "Al", "Al", "Al", "Al", "Al", "Al", "N", "N", "N", "N", "N", "N", "N", "N", "N", "Al", "Al", "Al", "Al", "Al", "Al", "Al", "Al", "Al", "N", "N", "N", "N", "N", "N", "N", "N", "N", "Al", "Al", "Al", "Al", "Al", "Al", "Al", "Al", "Al", "N", "N", "N", "N", "N", "N", "N", "N", "N", "Al", "Al", "Al", "Al", "Al", "Al", "Al", "Al", "Al", "N", "N", "N", "N", "N", "N", "N", "N", "N", "Al", "Al", "Al", "Al", "Al", "Al", "Al", "Al", "Al", "N", "N", "N", "N", "N", "N", "N", "N", "N", "Mg", "Mg", "Mg", "Mg", "Rh", "Rh", "Rh", "Mg", "Mg", "Mg", "Mg", "Rh", "Rh", "Rh", "Rh", "Mg", "Mg", "Mg", "Mg", "Rh", "Rh", "Rh", "Rh", "Mg", "Mg", "Mg", "Mg", "Rh", "Rh", "Rh", "Rh", "Mg", "Mg", "Mg", "Mg", "Rh", "Rh", "Rh", "Rh"], "cartesian_positions_angstrom": [[3.15, 1.735, -14.441], [5.421, 5.83, -13.997], [7.766, 1.751, -13.942], [10.123, 5.838, -13.952], [0.799, 0.471, -12.894], [5.436, 0.448, -12.932], [3.114, 4.448, -12.902], [7.768, 4.489, -12.732], [12.447, 7.155, -12.545], [10.036, 3.184, -12.515], [5.486, 3.154, -12.588], [7.77, 7.149, -12.618], [3.101, 1.834, -12.039], [9.242, 5.346, -10.428], [7.762, 2.77, -10.425], [6.285, 5.341, -10.44], [0.091, 0.053, -10.378], [6.12, 0.058, -10.393], [3.104, 5.269, -10.38], [1.663, 2.626, -10.045], [3.108, 0.121, -10.078], [4.555, 2.63, -10.076], [7.765, 0.92, -9.821], [4.677, 6.263, -9.826], [10.85, 6.266, -9.826], [9.362, 3.562, -9.716], [7.763, 6.326, -9.711], [6.17, 3.564, -9.714], [1.524, 0.873, -9.474], [4.691, 0.879, -9.479], [3.11, 3.623, -9.467], [7.764, 0.895, -7.86], [4.657, 6.276, -7.862], [10.871, 6.278, -7.863], [9.319, 3.586, -7.786], [7.764, 6.28, -7.788], [6.209, 3.586, -7.789], [1.534, 0.881, -7.629], [4.68, 0.885, -7.635], [3.109, 3.611, -7.625], [7.765, 2.684, -7.214], [9.323, 5.384, -7.214], [6.205, 5.383, -7.213], [13.94, 8.048, -7.179], [10.906, 8.049, -7.179], [12.423, 5.423, -7.178], [7.766, 8.051, -7.12], [10.854, 2.698, -7.124], [4.677, 2.698, -7.12], [-0.022, -0.013, -5.279], [10.858, 2.697, -5.239], [12.423, 5.405, -5.279], [7.766, 8.055, -5.238], [4.672, 2.696, -5.238], [6.208, 5.382, -5.294], [10.892, 8.057, -5.28], [7.764, 2.686, -5.294], [9.321, 5.382, -5.294], [7.765, 0.902, -4.678], [9.307, 3.593, -4.683], [10.866, 6.274, -4.678], [1.543, 0.891, -4.684], [3.106, 3.598, -4.684], [4.663, 6.274, -4.678], [4.669, 0.891, -4.682], [6.223, 3.593, -4.682], [7.765, 6.263, -4.682], [7.765, 0.897, -2.781], [9.318, 3.586, -2.781], [10.871, 6.276, -2.781], [1.553, 0.897, -2.781], [3.106, 3.586, -2.781], [4.659, 6.276, -2.781], [4.659, 0.897, -2.781], [6.212, 3.586, -2.781], [7.765, 6.276, -2.781], [0.0, 0.0, -2.193], [10.871, 2.69, -2.193], [12.424, 5.38, -2.193], [7.765, 8.069, -2.193], [4.659, 2.69, -2.193], [6.212, 5.38, -2.193], [10.871, 8.069, -2.193], [7.765, 2.69, -2.193], [9.318, 5.38, -2.193], [0.0, 0.0, -0.294], [10.871, 2.69, -0.294], [12.424, 5.38, -0.294], [7.765, 8.069, -0.294], [4.659, 2.69, -0.294], [6.212, 5.38, -0.294], [10.871, 8.069, -0.294], [7.765, 2.69, -0.294], [9.318, 5.38, -0.294], [7.765, 0.897, 0.294], [9.318, 3.586, 0.294], [10.871, 6.276, 0.294], [1.553, 0.897, 0.294], [3.106, 3.586, 0.294], [4.659, 6.276, 0.294], [4.659, 0.897, 0.294], [6.212, 3.586, 0.294], [7.765, 6.276, 0.294], [7.765, 0.897, 2.193], [9.318, 3.586, 2.193], [10.871, 6.276, 2.193], [1.553, 0.897, 2.193], [3.106, 3.586, 2.193], [4.659, 6.276, 2.193], [4.659, 0.897, 2.193], [6.212, 3.586, 2.193], [7.765, 6.276, 2.193], [0.0, 0.0, 2.781], [10.871, 2.69, 2.781], [12.424, 5.38, 2.781], [7.765, 8.069, 2.781], [4.659, 2.69, 2.781], [6.212, 5.38, 2.781], [10.871, 8.069, 2.781], [7.765, 2.69, 2.781], [9.318, 5.38, 2.781], [0.006, 0.004, 4.689], [10.87, 2.682, 4.689], [12.426, 5.378, 4.678], [7.758, 8.073, 4.689], [4.66, 2.691, 4.677], [6.211, 5.378, 4.678], [10.871, 8.072, 4.678], [7.763, 2.691, 4.678], [9.315, 5.378, 4.677], [7.764, 0.901, 5.266], [9.313, 3.584, 5.266], [10.871, 6.276, 5.255], [1.552, 0.897, 5.298], [3.11, 3.584, 5.267], [4.662, 6.273, 5.267], [4.659, 0.902, 5.266], [6.211, 3.586, 5.285], [7.76, 6.273, 5.265], [10.87, 6.276, 7.147], [9.318, 3.588, 7.162], [4.656, 6.276, 7.164], [7.767, 6.275, 7.162], [7.763, 0.894, 7.163], [4.66, 0.895, 7.162], [3.104, 3.588, 7.164], [6.211, 3.586, 7.187], [1.551, 0.897, 7.234], [12.424, 5.379, 7.735], [9.317, 5.379, 7.732], [10.87, 8.069, 7.732], [10.87, 2.721, 7.753], [7.79, 8.054, 7.748], [13.949, 8.054, 7.754], [7.765, 2.69, 7.782], [4.657, 2.689, 7.788], [6.212, 5.38, 7.785], [12.36, 5.417, 9.627], [9.381, 5.414, 9.623], [10.873, 7.996, 9.622], [10.869, 2.722, 9.667], [7.79, 8.054, 9.656], [13.948, 8.054, 9.67], [4.624, 2.67, 9.683], [7.8, 2.669, 9.676], [6.212, 5.419, 9.679], [1.554, 0.897, 10.01], [10.869, 6.276, 10.229], [4.624, 6.247, 10.296], [7.721, 0.881, 10.293], [7.802, 6.248, 10.291], [3.111, 3.633, 10.301], [4.702, 0.877, 10.292], [9.31, 3.631, 10.294], [6.213, 3.586, 10.412], [6.223, 1.526, 11.708], [7.994, 4.605, 11.706], [4.426, 4.623, 11.713], [1.572, 0.889, 11.969], [10.9, 3.666, 12.221], [8.643, 7.578, 12.166], [13.158, 7.576, 12.229], [10.897, 6.275, 12.948], [6.204, 6.407, 13.464], [8.687, 2.158, 13.486], [3.766, 2.184, 13.462], [8.64, 4.949, 14.081], [6.238, 0.823, 14.094], [3.828, 4.96, 14.107], [1.58, 0.881, 14.391], [6.217, 3.592, 14.887], [8.606, 7.587, 14.846], [10.895, 3.608, 15.0], [13.184, 7.592, 14.998], [8.539, 2.246, 16.002], [10.881, 6.27, 15.771], [3.899, 2.227, 15.973], [6.23, 6.284, 15.974], [3.902, 4.924, 16.715], [1.537, 0.939, 16.854], [8.55, 4.922, 16.656], [6.228, 0.899, 16.675], [6.235, 3.585, 17.592], [8.521, 7.624, 17.394], [10.859, 3.607, 17.67], [13.228, 7.641, 17.674], [10.91, 6.271, 18.447], [8.564, 2.239, 18.657], [6.179, 6.245, 18.584], [3.899, 2.304, 18.576], [3.859, 4.958, 19.302], [1.552, 0.899, 19.321], [8.565, 4.894, 19.185], [6.27, 0.91, 19.214]]}}, {"contact_face": "(111)", "contact_strains_percent": [-6.0, -6.0], "area_angstrom2": 58.5, "formula": "Al63Mg30N63Rh28", "electron_barrier_eV": 2.49, "hole_barrier_eV": 3.12, "interface_energy_J_per_m2": 2.09, "rough_electron_barrier_at_the_opposite_face_eV": 2.66, "k_mesh": [4, 4, 1], "largest_force_eV_per_angstrom": 0.094, "relaxation_settled": true, "thickest_mixed_layer_angstrom": 0.0, "contact_atoms": 58, "contact_atoms_over_3.6_angstrom_from_the_semiconductors": 41, "structure_from_the_learned_potential": {"lattice_angstrom": [[6.212, 5.38, 0.0], [-7.765, 2.69, 0.0], [-0.531, -0.42, 37.171]], "species": ["Mg", "Mg", "Mg", "Mg", "Rh", "Rh", "Rh", "Rh", "Mg", "Mg", "Mg", "Mg", "Rh", "Rh", "Rh", "Rh", "Al", "Al", "Al", "Al", "Al", "Al", "Al", "N", "N", "N", "N", "N", "N", "N", "Al", "Al", "Al", "Al", "Al", "Al", "Al", "N", "N", "N", "N", "N", "N", "N", "Al", "Al", "Al", "Al", "Al", "Al", "Al", "N", "N", "N", "N", "N", "N", "N", "Al", "Al", "Al", "Al", "Al", "Al", "Al", "N", "N", "N", "N", "N", "N", "N", "Al", "Al", "Al", "Al", "Al", "Al", "Al", "N", "N", "N", "N", "N", "N", "N", "Al", "Al", "Al", "Al", "Al", "Al", "Al", "N", "N", "N", "N", "N", "N", "N", "Al", "Al", "Al", "Al", "Al", "Al", "Al", "N", "N", "N", "N", "N", "N", "N", "Al", "Al", "Al", "Al", "Al", "Al", "Al", "N", "N", "N", "N", "N", "N", "N", "Al", "Al", "Al", "Al", "Al", "Al", "Al", "N", "N", "N", "N", "N", "N", "N", "Mg", "Mg", "Mg", "Mg", "Mg", "Mg", "Rh", "Rh", "Rh", "Rh", "Mg", "Mg", "Mg", "Mg", "Rh", "Rh", "Rh", "Rh", "Mg", "Mg", "Mg", "Mg", "Rh", "Rh", "Rh", "Rh", "Mg", "Mg", "Mg", "Mg", "Rh", "Rh", "Rh", "Rh", "Mg", "Mg", "Mg", "Mg", "Rh", "Rh", "Rh", "Rh"], "cartesian_positions_angstrom": [[1.973, 4.719, -15.213], [-1.948, 6.068, -15.146], [-5.098, 3.272, -15.144], [-1.098, 1.981, -15.12], [-2.738, 3.814, -14.386], [4.292, 5.161, -14.24], [1.277, 2.556, -14.164], [0.267, 6.259, -14.064], [-3.662, 1.598, -13.334], [-7.15, 3.038, -13.199], [-4.153, 5.637, -13.059], [-0.593, 3.79, -12.887], [1.774, 4.663, -12.407], [-1.654, 6.194, -12.102], [-1.612, 0.877, -11.963], [-3.012, 3.585, -11.88], [1.558, 2.786, -10.41], [0.06, 5.339, -10.374], [3.051, 5.341, -10.272], [-1.547, 8.06, -10.267], [-4.649, 2.693, -10.227], [-3.12, 5.389, -10.174], [-1.535, 2.675, -10.14], [-6.21, 3.634, -9.784], [-1.513, 6.26, -9.702], [1.531, 6.293, -9.669], [0.013, 3.577, -9.661], [-1.564, 0.865, -9.638], [3.099, 3.573, -9.634], [-3.106, 3.585, -9.589], [-6.212, 3.61, -7.794], [-1.535, 6.269, -7.756], [1.542, 6.275, -7.747], [0.015, 3.587, -7.744], [-1.56, 0.883, -7.725], [3.095, 3.586, -7.727], [-3.106, 3.586, -7.691], [-7.751, 2.688, -7.209], [-4.677, 2.695, -7.19], [-1.544, 2.683, -7.178], [-3.097, 5.391, -7.18], [0.0, 5.375, -7.173], [1.552, 2.683, -7.169], [3.096, 5.381, -7.17], [-4.668, 2.69, -5.266], [-3.102, 5.387, -5.259], [-1.547, 2.687, -5.258], [0.0, 5.378, -5.26], [0.008, -0.001, -5.273], [1.553, 2.685, -5.259], [3.103, 5.381, -5.258], [-6.214, 3.584, -4.686], [3.105, 3.585, -4.688], [-3.107, 3.586, -4.699], [-1.551, 6.279, -4.689], [-1.549, 0.892, -4.694], [0.001, 3.586, -4.686], [1.551, 6.278, -4.688], [-6.212, 3.586, -2.781], [3.106, 3.586, -2.781], [-3.106, 3.586, -2.781], [-1.553, 6.276, -2.781], [-1.553, 0.897, -2.781], [0.0, 3.586, -2.781], [1.553, 6.276, -2.781], [-4.659, 2.69, -2.193], [-3.106, 5.38, -2.193], [-1.553, 2.69, -2.193], [0.0, 5.38, -2.193], [0.0, 0.0, -2.193], [1.553, 2.69, -2.193], [3.106, 5.38, -2.193], [-4.659, 2.69, -0.294], [-3.106, 5.38, -0.294], [-1.553, 2.69, -0.294], [0.0, 5.38, -0.294], [0.0, 0.0, -0.294], [1.553, 2.69, -0.294], [3.106, 5.38, -0.294], [-6.212, 3.586, 0.294], [3.106, 3.586, 0.294], [-3.106, 3.586, 0.294], [-1.553, 6.276, 0.294], [-1.553, 0.897, 0.294], [0.0, 3.586, 0.294], [1.553, 6.276, 0.294], [-6.212, 3.586, 2.193], [3.106, 3.586, 2.193], [-3.106, 3.586, 2.193], [-1.553, 6.276, 2.193], [-1.553, 0.897, 2.193], [0.0, 3.586, 2.193], [1.553, 6.276, 2.193], [-4.659, 2.69, 2.781], [-3.106, 5.38, 2.781], [-1.553, 2.69, 2.781], [0.0, 5.38, 2.781], [0.0, 0.0, 2.781], [1.553, 2.69, 2.781], [3.106, 5.38, 2.781], [-4.657, 2.69, 4.672], [-3.105, 5.379, 4.675], [-1.554, 2.689, 4.673], [0.004, 5.376, 4.672], [0.002, 0.0, 4.679], [1.556, 2.692, 4.673], [3.102, 5.38, 4.672], [-6.204, 3.592, 5.277], [3.106, 3.589, 5.284], [-3.107, 3.584, 5.282], [-1.547, 6.269, 5.271], [-1.561, 0.896, 5.273], [-0.0, 3.582, 5.286], [1.55, 6.278, 5.29], [-1.54, 6.262, 7.151], [-1.572, 0.895, 7.155], [-6.194, 3.601, 7.161], [-3.108, 3.584, 7.17], [3.108, 3.594, 7.173], [-0.003, 3.575, 7.176], [1.546, 6.281, 7.181], [-7.759, 2.692, 7.7], [-3.097, 5.383, 7.762], [-1.562, 2.678, 7.784], [1.559, 2.7, 7.803], [0.006, 5.361, 7.802], [3.089, 5.382, 7.802], [-4.658, 2.695, 7.807], [0.002, 0.012, 9.533], [-3.06, 5.377, 9.638], [-1.607, 2.639, 9.671], [0.02, 5.314, 9.688], [1.58, 2.738, 9.69], [3.055, 5.386, 9.693], [-4.633, 2.724, 9.706], [-1.523, 6.318, 10.266], [-1.532, 0.834, 10.284], [-6.244, 3.597, 10.313], [-3.088, 3.629, 10.349], [3.167, 3.58, 10.356], [-0.051, 3.519, 10.379], [1.512, 6.312, 10.397], [-0.216, 7.063, 11.724], [4.605, 4.61, 11.786], [0.199, 1.752, 11.811], [-4.512, 4.709, 12.082], [-1.452, 4.062, 12.093], [2.364, 6.613, 12.493], [1.408, 4.017, 13.367], [-1.542, 1.468, 13.719], [-5.656, 2.961, 13.773], [-2.477, 5.739, 13.776], [-0.03, 5.936, 14.468], [-3.201, 3.356, 14.476], [3.6, 4.709, 14.584], [0.664, 2.068, 14.726], [-1.679, 7.792, 15.364], [-0.941, 3.815, 15.417], [2.194, 6.559, 15.436], [-4.744, 5.121, 15.441], [-2.451, 5.611, 16.471], [1.422, 4.255, 16.37], [-5.595, 2.912, 16.469], [-1.66, 1.544, 16.429], [-0.117, 6.036, 17.325], [3.738, 4.706, 17.342], [-3.232, 3.352, 17.298], [0.65, 2.033, 17.39], [-4.777, 5.145, 18.282], [-0.915, 3.815, 18.279], [-1.683, 7.834, 18.257], [2.199, 6.504, 18.274], [-2.45, 5.613, 19.223], [1.422, 4.258, 19.204], [-5.585, 2.902, 19.225], [-1.668, 1.56, 19.216], [0.646, 2.03, 20.174], [-3.232, 3.366, 20.048], [3.743, 4.696, 20.135], [-0.124, 6.04, 20.179], [-4.785, 5.121, 21.123], [-0.932, 3.814, 21.136], [-1.693, 7.847, 21.099], [2.231, 6.533, 21.088]]}, "structure_relaxed_in_r2scan": {"lattice_angstrom": [[6.212, 5.38, 0.0], [-7.765, 2.69, 0.0], [-0.514, -0.429, 37.212]], "species": ["Mg", "Mg", "Mg", "Mg", "Rh", "Rh", "Rh", "Rh", "Mg", "Mg", "Mg", "Mg", "Rh", "Rh", "Rh", "Rh", "Al", "Al", "Al", "Al", "Al", "Al", "Al", "N", "N", "N", "N", "N", "N", "N", "Al", "Al", "Al", "Al", "Al", "Al", "Al", "N", "N", "N", "N", "N", "N", "N", "Al", "Al", "Al", "Al", "Al", "Al", "Al", "N", "N", "N", "N", "N", "N", "N", "Al", "Al", "Al", "Al", "Al", "Al", "Al", "N", "N", "N", "N", "N", "N", "N", "Al", "Al", "Al", "Al", "Al", "Al", "Al", "N", "N", "N", "N", "N", "N", "N", "Al", "Al", "Al", "Al", "Al", "Al", "Al", "N", "N", "N", "N", "N", "N", "N", "Al", "Al", "Al", "Al", "Al", "Al", "Al", "N", "N", "N", "N", "N", "N", "N", "Al", "Al", "Al", "Al", "Al", "Al", "Al", "N", "N", "N", "N", "N", "N", "N", "Al", "Al", "Al", "Al", "Al", "Al", "Al", "N", "N", "N", "N", "N", "N", "N", "Mg", "Mg", "Mg", "Mg", "Mg", "Mg", "Rh", "Rh", "Rh", "Rh", "Mg", "Mg", "Mg", "Mg", "Rh", "Rh", "Rh", "Rh", "Mg", "Mg", "Mg", "Mg", "Rh", "Rh", "Rh", "Rh", "Mg", "Mg", "Mg", "Mg", "Rh", "Rh", "Rh", "Rh", "Mg", "Mg", "Mg", "Mg", "Rh", "Rh", "Rh", "Rh"], "cartesian_positions_angstrom": [[1.952, 4.723, -15.248], [-1.947, 6.077, -15.168], [-5.117, 3.28, -15.175], [-1.125, 1.988, -15.151], [-2.763, 3.834, -14.4], [4.271, 5.161, -14.266], [1.252, 2.566, -14.184], [0.259, 6.258, -14.076], [-3.665, 1.62, -13.352], [-7.18, 3.026, -13.248], [-4.16, 5.641, -13.068], [-0.612, 3.792, -12.911], [1.77, 4.658, -12.452], [-1.65, 6.2, -12.106], [-1.629, 0.842, -11.971], [-3.026, 3.593, -11.876], [1.572, 2.808, -10.41], [0.069, 5.337, -10.401], [3.03, 5.329, -10.296], [-1.541, 8.063, -10.295], [-4.646, 2.687, -10.253], [-3.12, 5.396, -10.186], [-1.528, 2.674, -10.171], [-6.202, 3.638, -9.778], [-1.512, 6.264, -9.685], [1.528, 6.298, -9.649], [0.009, 3.578, -9.649], [-1.568, 0.867, -9.644], [3.113, 3.576, -9.6], [-3.101, 3.585, -9.594], [-6.211, 3.611, -7.826], [-1.53, 6.269, -7.776], [1.542, 6.278, -7.761], [0.011, 3.586, -7.763], [-1.56, 0.882, -7.757], [3.1, 3.584, -7.732], [-3.108, 3.586, -7.72], [-7.752, 2.69, -7.2], [-4.676, 2.7, -7.177], [-1.55, 2.681, -7.168], [-3.09, 5.387, -7.163], [0.002, 5.374, -7.159], [1.55, 2.683, -7.159], [3.098, 5.384, -7.158], [-4.669, 2.693, -5.274], [-3.1, 5.384, -5.264], [-1.549, 2.687, -5.268], [0.001, 5.378, -5.265], [0.008, 0.0, -5.285], [1.551, 2.684, -5.267], [3.103, 5.382, -5.264], [-6.215, 3.585, -4.678], [3.106, 3.585, -4.682], [-3.107, 3.585, -4.688], [-1.55, 6.281, -4.681], [-1.548, 0.893, -4.686], [0.0, 3.585, -4.678], [1.552, 6.28, -4.68], [-6.212, 3.586, -2.781], [3.106, 3.586, -2.781], [-3.106, 3.586, -2.781], [-1.553, 6.276, -2.781], [-1.553, 0.897, -2.781], [0.0, 3.586, -2.781], [1.553, 6.276, -2.781], [-4.659, 2.69, -2.193], [-3.106, 5.38, -2.193], [-1.553, 2.69, -2.193], [0.0, 5.38, -2.193], [0.0, 0.0, -2.193], [1.553, 2.69, -2.193], [3.106, 5.38, -2.193], [-4.659, 2.69, -0.294], [-3.106, 5.38, -0.294], [-1.553, 2.69, -0.294], [0.0, 5.38, -0.294], [0.0, 0.0, -0.294], [1.553, 2.69, -0.294], [3.106, 5.38, -0.294], [-6.212, 3.586, 0.294], [3.106, 3.586, 0.294], [-3.106, 3.586, 0.294], [-1.553, 6.276, 0.294], [-1.553, 0.897, 0.294], [0.0, 3.586, 0.294], [1.553, 6.276, 0.294], [-6.212, 3.586, 2.193], [3.106, 3.586, 2.193], [-3.106, 3.586, 2.193], [-1.553, 6.276, 2.193], [-1.553, 0.897, 2.193], [0.0, 3.586, 2.193], [1.553, 6.276, 2.193], [-4.659, 2.69, 2.781], [-3.106, 5.38, 2.781], [-1.553, 2.69, 2.781], [0.0, 5.38, 2.781], [0.0, 0.0, 2.781], [1.553, 2.69, 2.781], [3.106, 5.38, 2.781], [-4.659, 2.69, 4.679], [-3.107, 5.378, 4.683], [-1.557, 2.689, 4.681], [0.001, 5.374, 4.678], [0.001, 0.001, 4.687], [1.555, 2.693, 4.678], [3.099, 5.381, 4.678], [-6.205, 3.594, 5.269], [3.106, 3.591, 5.275], [-3.109, 3.584, 5.278], [-1.548, 6.269, 5.264], [-1.562, 0.895, 5.266], [-0.001, 3.581, 5.277], [1.546, 6.278, 5.278], [-1.542, 6.261, 7.159], [-1.575, 0.897, 7.162], [-6.196, 3.6, 7.167], [-3.11, 3.583, 7.185], [3.109, 3.595, 7.177], [-0.005, 3.572, 7.18], [1.54, 6.281, 7.181], [-7.763, 2.692, 7.678], [-3.098, 5.385, 7.747], [-1.561, 2.678, 7.771], [1.56, 2.702, 7.78], [0.005, 5.358, 7.783], [3.083, 5.384, 7.78], [-4.664, 2.692, 7.788], [-0.002, 0.013, 9.528], [-3.058, 5.37, 9.648], [-1.61, 2.645, 9.686], [0.011, 5.313, 9.689], [1.586, 2.734, 9.684], [3.044, 5.391, 9.687], [-4.645, 2.726, 9.716], [-1.521, 6.325, 10.228], [-1.54, 0.828, 10.237], [-6.258, 3.6, 10.265], [-3.099, 3.621, 10.302], [3.172, 3.582, 10.313], [-0.045, 3.516, 10.341], [1.506, 6.311, 10.366], [-0.257, 7.023, 11.744], [4.573, 4.648, 11.78], [0.268, 1.743, 11.825], [-4.481, 4.756, 12.168], [-1.34, 4.003, 12.244], [2.33, 6.62, 12.533], [1.443, 4.071, 13.364], [-1.526, 1.474, 13.682], [-5.669, 2.96, 13.747], [-2.452, 5.779, 13.736], [-0.023, 5.954, 14.5], [-3.198, 3.357, 14.472], [3.626, 4.724, 14.594], [0.675, 2.086, 14.714], [-1.673, 7.806, 15.41], [-0.943, 3.823, 15.396], [2.202, 6.563, 15.43], [-4.725, 5.121, 15.408], [-2.443, 5.612, 16.477], [1.434, 4.253, 16.382], [-5.58, 2.92, 16.478], [-1.656, 1.557, 16.439], [-0.108, 6.037, 17.346], [3.747, 4.711, 17.354], [-3.227, 3.354, 17.309], [0.655, 2.032, 17.394], [-4.774, 5.151, 18.286], [-0.909, 3.814, 18.284], [-1.676, 7.839, 18.273], [2.205, 6.505, 18.291], [-2.442, 5.615, 19.238], [1.424, 4.258, 19.215], [-5.579, 2.909, 19.237], [-1.664, 1.564, 19.229], [0.654, 2.027, 20.181], [-3.231, 3.365, 20.056], [3.746, 4.7, 20.146], [-0.122, 6.044, 20.192], [-4.771, 5.123, 21.148], [-0.93, 3.803, 21.137], [-1.689, 7.854, 21.118], [2.229, 6.534, 21.113]]}}], "notes_on_the_results": {"notes": ["the search could add or remove atoms at the chemical potentials given, as if from a reservoir, and the interface energy includes what that gained; had the two crystals been their only source, with pure elements left over, the same cells would give 2.23 J/m², or less if those elements reacted in turn"]}, "run_times": ["structure search with the learned potential PET-MAD, 2 runs (184 to 214 atoms): 563 to 627 s each on 16 vCPUs (Intel Xeon).", "r²SCAN relaxation in our DFT code, 2 runs (184 to 214 atoms): 117 to 216 s each on 16 vCPUs (AMD EPYC).", "r²SCAN single point in our DFT code (214 atoms): 1,074 s on 16 vCPUs (AMD EPYC).", "r²SCAN single point in our DFT code (184 atoms): 166 s on 16 vCPUs (AMD EPYC)."]}